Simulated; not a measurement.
{"formula": "Cu(C4H4N2)(SCN)", "space_group": "P2_1", "property": "relaxed structure and formation energy", "method": {"name": "r²SCAN+rVV10", "program": "dft", "known_error": "On molecular and organic crystals with hydrogen in our tests, none with a Hubbard U, it put 14 formation energies 0.1 eV per atom below their measured enthalpies, and made volumes 5% too small, on average. Its competing phases and elements may have used any of our builds. Put on one zero, their energies agreed within 0.13 meV per atom in nine of ten, but about one magnetic run in fifty ended in another state."}, "notes": ["The hull is built from a list of measured and predicted phases of these elements, in the same method. Most of those were relaxed by a learned potential and then loosely by DFT, which in a few left the potential's cell as it was.", "In our tests the cohesive energies of 22 transition metals missed by 0.4 eV per atom on average, and a compound carries its elements' errors in proportion.", "The formation energy leaves out zero-point energy, which matters with so much hydrogen.", "An organic compound can lie far above the hull and still keep, since its bonds change only over high barriers.", "A label such as C1 counts that element's sites, in the structure's order.", "The formation energy is relative to fcc Cu, graphite, N₂ molecules, H₂ molecules and orthorhombic S₈.", "Our list of phases has no other structure of this formula, so none was compared.", "r²SCAN+rVV10 puts Cu's and Ag's filled d levels too high, so such a compound's gap is typically 0.6 to 1.1 eV too narrow, and can close."], "structure": {"cell": {"a": 3.695, "b": 10.457, "c": 8.198, "beta": 98.17}, "sites": [["Cu", "2a", 0.2016, 0, 0.0967], ["C", "2a", 0.1078, 0.8489, 0.5483], ["C", "2a", 0.194, 0.7192, 0.5462], ["C", "2a", 0.2881, 0.2895, 0.0848], ["C", "2a", 0.3052, 0.6728, 0.404], ["C", "2a", 0.3201, 0.7581, 0.2753], ["N", "2a", 0.1264, 0.928, 0.4229], ["N", "2a", 0.2335, 0.8818, 0.2854], ["N", "2a", 0.2443, 0.1789, 0.097], ["H", "2a", 0.019, 0.893, 0.6557], ["H", "2a", 0.1707, 0.6583, 0.6508], ["H", "2a", 0.3812, 0.5738, 0.3914], ["H", "2a", 0.403, 0.7285, 0.1595], ["S", "2a", 0.3452, 0.4447, 0.0697]], "relaxed_in": "r²SCAN+rVV10", "before_relaxation": {"source": "a measured one from the Crystallography Open Database", "space_group": "P2_1", "cell": {"a": 3.834, "b": 10.575, "c": 8.394, "beta": 96.18}, "sites": [["Cu", "2a", 0.2205, 0, 0.0908], ["C", "2a", 0.1329, 0.8553, 0.5433], ["C", "2a", 0.2103, 0.7285, 0.5413], ["C", "2a", 0.2772, 0.2905, 0.0848], ["C", "2a", 0.3073, 0.6801, 0.4028], ["C", "2a", 0.3163, 0.7622, 0.2739], ["N", "2a", 0.1476, 0.9329, 0.4198], ["N", "2a", 0.2401, 0.8844, 0.2819], ["N", "2a", 0.2517, 0.1821, 0.0953], ["H", "2a", 0.0656, 0.8891, 0.6376], ["H", "2a", 0.1969, 0.6779, 0.6311], ["H", "2a", 0.3656, 0.5952, 0.3945], ["H", "2a", 0.3784, 0.7301, 0.1778], ["S", "2a", 0.3138, 0.4463, 0.0721]]}}, "values": {"formation_energy_eV_per_atom": 0.112, "energy_above_hull_meV_per_atom": 309, "cohesive_energy_eV_per_atom": 4.85, "band_gap_eV": 1.48, "gap_is_direct": true, "least_direct_gap_eV": 1.48, "density_g_per_cm3": 2.14, "volume_Å3_per_atom": 11.2, "magnetic_order": "none", "dimensions_of_bonding": 2, "is_polar": true, "nearest_neighbours_Å": {"C–H": 1.08, "C–N": 1.17, "N–N": 1.34, "C–S": 1.64, "Cu–N": 1.88}, "neighbours": {"Cu": "2 N at 1.88 and 1.97 Å (129° apart) and 2 S at 2.34 and 2.38 Å [CuN₂S₂ tetrahedron, angles 100 to 129°]", "C1 and C5": "1 H at 1.08 to 1.09 Å, 1 N at 1.33 to 1.34 Å and 1 C at 1.39 Å (N–C–C 123 to 124°)", "C2 and C4": "1 H at 1.08 Å and 2 C at 1.38 to 1.39 Å (C–C–C 117 to 118°)", "C3": "1 N at 1.17 Å and 1 S at 1.64 Å (N–C–S 179°)", "N1": "1 C at 1.33 Å and 1 N at 1.34 Å (C–N–N 119°)", "N2": "1 N at 1.34 Å, 1 C at 1.34 Å (N–N–C 120°) and 1 Cu at 1.97 Å", "N3": "1 C at 1.17 Å and 1 Cu at 1.88 Å (C–N–Cu 174°)", "H1, H2, H3 and H4": "1 C at 1.08 to 1.09 Å", "S": "1 C at 1.64 Å and 2 Cu at 2.34 and 2.38 Å"}, "shortest_distances_of_other_pairs_Å": {"Cu–Cu": 3.69}, "lowest_mixture_of_other_formulas": [{"formula": "C3H6N6", "space_group": "P2_1/c", "share_of_atoms": 0.446, "formation_energy_eV_per_atom": -0.23}, {"formula": "C", "share_of_atoms": 0.268}, {"formula": "NH3", "space_group": "P2_13", "share_of_atoms": 0.143, "formation_energy_eV_per_atom": -0.365, "structure_is_from": "the Materials Project"}, {"formula": "CuS", "space_group": "R-3m", "share_of_atoms": 0.143, "formation_energy_eV_per_atom": -0.291, "structure_is_from": "our own calculations"}], "energy_above_that_mixture_meV_per_atom": 309}, "measured": ["Measured at an unlisted temperature: a = 3.834 Å, b = 10.575 Å, c = 8.394 Å and β = 96.18° (Näther and Jeß, Acta Crystallographica C, 2004; COD 2013938). The relaxed volume is 7.3% smaller. In the measured cell, the relaxed fractional coordinates put every atom but H within 0.13 Å of its measured place, and every H within 0.27 Å. A measured place of H is often rough, above all where it was found with X-rays, which hardly see H and put it too near the atom that it is bonded to.", "Measured: volume 12.08 Å³/atom (293 K, diffraction)."], "notes_on_the_results": {"notes": ["DFT reaches this structure both by itself and after a learned potential has taken the relaxation's first steps. No distortion of lower symmetry was looked for, except any that an order of spins or orbitals brings, so the crystal may be unstable against one.", "Its volume ends 7% smaller than in the measured structure from which it began. The calculation leaves out thermal and zero-point expansion.", "Through its 2 N and 2 S, Cu shares corners with 2 Cu (Cu–S–Cu 103°). That count leaves out C.", "The strongest bonds, judged by their lengths, form layers, and the shortest contact between those is H–H at 2.40 Å. Between atoms other than H it is C–N at 3.29 Å.", "The CuS in the mixture lies 8 meV per atom below a measured form, which is in space group P6_3/mmc (COD 9009723).", "No moments survive from a start with parallel spins.", "The band gap is direct, at the zone-boundary point k = (0, 0, 0.5). Here k is in the reciprocal axes of the conventional cell."]}, "run_times": {"relaxation_and_ground_state": ["The learned potential PET-MAD, first guess at the structure, which DFT may not use (28 atoms): 16 s on 4 vCPUs (Intel Xeon).", "r²SCAN+rVV10 single point, 2 runs (28 atoms, 36 k-points, spin-polarised): 16 s each on 16 vCPUs (AMD EPYC).", "r²SCAN+rVV10 relaxation, 5 runs (28 atoms): from 11 s (36 k-points, 2 steps) to 34 s (36 k-points, 13 steps) on 16 vCPUs (AMD EPYC), summing to 88 s.", "r²SCAN+rVV10 single point with band energies, 3 runs (28 atoms, 36 k-points): from 10 s (bands at 24 k-points) to 19 s (bands at 98 k-points) on 16 vCPUs (AMD EPYC), summing to 39 s.", "Together these used 43 vCPU-minutes."]}}